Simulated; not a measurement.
{"formula": "YCo2GeSi", "space_group": "I4mm", "property": "electric field gradients and quadrupole couplings", "method": {"name": "r²SCAN", "program": "dft", "known_error": "In our tests on 74 crystals, 83 quadrupole couplings of various elements lay typically 10% from the measured ones, and within 25% four times in five, though small ones can be far off."}, "notes": ["The gradients are for atoms at rest. Vzz is the tensor's principal value of largest size. A coupling is the size of eQVzz/h, for the isotope's tabulated quadrupole moment Q (Stone, IAEA, INDC(NDS)-0833, 2021).", "The remaining notes are on the crystal's structure and ground state.", "r²SCAN puts the magnetic metals Cr, Fe and Co too low in energy beside many of their compounds, so one that has been made can seem unstable, most of all where that element is among its competing phases."], "caution": "Some of these results are doubtful; see the notes after them.", "values": {"sites": {"Y": {"Vzz_1e21_V_per_m2": -2.23, "asymmetry": 0.0}, "Co": {"Vzz_1e21_V_per_m2": -3.62, "asymmetry": 0.27, "Vzz_axis": "along c", "isotope": "59Co", "quadrupole_coupling_size_MHz": 36.8, "highest_NQR_line_MHz": 7.82}, "Ge": {"Vzz_1e21_V_per_m2": 4.86, "asymmetry": 0.0, "isotope": "73Ge", "quadrupole_coupling_size_MHz": 23.0, "highest_NQR_line_MHz": 3.84}, "Si": {"Vzz_1e21_V_per_m2": 3.07, "asymmetry": 0.0}}}, "structure": {"cell": {"a": 3.884, "c": 9.915}, "sites": [["Y", "2a", 0, 0, 0], ["Co", "4b", 0, 0.5, 0.243], ["Ge", "2a", 0, 0, 0.3725], ["Si", "2a", 0, 0, 0.6304]], "relaxed_in": "r²SCAN", "starting_structure": "a calculated one from the Open Quantum Materials Database"}, "ground_state": {"method": "r²SCAN", "program": "dft", "energy_above_hull_meV_per_atom": 3, "magnetic_order": "none"}, "notes_on_the_results": {"notes": ["By Löwdin's projections, Co's d orbitals hold 8.00 electrons, and dxy + dx²−y² − (dxz + dyz)/2 − dz² is −0.14, with z along the axis of Vzz. These counts move charge from anions to cations, so they compare only between sites with like neighbours, and to about 0.03 electron. A positive imbalance makes Vzz more positive, but uneven p orbitals, which aren't counted, often outweigh it.", "At Y, Ge and Si, a coarser mesh of k-points may change the gradient by up to a quarter, or by 0.04 × 10²¹ V/m² where it is small."]}, "run_times": {"this_property": ["r²SCAN single point with electric field gradients, 2 runs (5 atoms): 30 s (3,087 k-points) and 47 s (5,400 k-points) on 4 vCPUs (AMD EPYC).", "r²SCAN single point (5 atoms, 1,125 k-points): 18 s on 4 vCPUs (AMD EPYC).", "Together these used 6.3 vCPU-minutes."]}}